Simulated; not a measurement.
{"formula": "Cu2VTe3", "space_group": "C2/m", "property": "relaxed structure and formation energy", "method": {"name": "r²SCAN", "program": "dft", "known_error": "On magnetic metals in our tests, it missed measured formation enthalpies by 0.08 eV per atom and volumes by 2% on average. Its competing phases and elements may have used any of our builds. Put on one zero, their energies agreed within 0.13 meV per atom in nine of ten, but about one magnetic run in fifty ended in another state."}, "notes": ["A learned potential took the relaxation's first steps, and DFT finished it. No distortion of lower symmetry was looked for, except any that an order of spins or orbitals brings, so the crystal may be unstable against one.", "The values with spin–orbit coupling rest on a further run, with no atom moved and the spins started along c. All the others leave it out.", "The hull is built from a list of measured and predicted phases of these elements, in the same method. Most of those were relaxed by a learned potential and then loosely by DFT, which in a few left the potential's cell as it was.", "In our tests the cohesive energies of 22 transition metals missed by 0.4 eV per atom on average, and a compound carries its elements' errors in proportion.", "The states at the Fermi level are averaged over about 0.1 eV.", "A label such as Cu1 counts that element's sites, in the structure's order.", "The formation energy is relative to fcc Cu, bcc V and trigonal Te.", "Our list of phases has no other structure of this formula, so none was compared.", "r²SCAN can give a metal moments that are too large, or that the real one lacks, and can choose the wrong order."], "caution": "Some of these results are doubtful; see the notes after them.", "values": {"formation_energy_eV_per_atom": -0.306, "energy_above_hull_meV_per_atom": 35, "cohesive_energy_eV_per_atom": 3.52, "band_gap_eV": 0.0, "states_at_fermi_level_per_eV_per_atom": 0.29, "unenhanced_sommerfeld_coefficient_mJ_per_K2_per_mol_of_atoms": 0.69, "density_g_per_cm3": 6.7, "volume_Å3_per_atom": 23.18, "magnetic_order": "ferromagnetic", "kind_of_order_is_decided_in_this_method": false, "net_moment_μB_per_formula_unit": 1.5, "formation_energy_with_spin_orbit_eV_per_atom": -0.301, "band_gap_with_spin_orbit_eV": 0.0, "states_at_fermi_level_with_spin_orbit_per_eV_per_atom": 0.29, "dimensions_of_bonding": 3, "is_polar": false, "nearest_neighbours_Å": {"Cu–Te": 2.51, "V–Te": 2.67}, "neighbours": {"Cu1": "4 Te (1 at 2.51, 2 at 2.55 and 1 at 2.62 Å), 1 Cu at 2.65 Å and 2 V at 3.03 Å [CuTe₄ tetrahedron, angles 103 to 118°]", "Cu2": "4 Te (1 at 2.57, 1 at 2.61 and 2 at 2.64 Å), 2 Cu at 2.60 Å and 1 V at 2.75 Å [CuTe₄ tetrahedron, angles 98 to 121°]", "V": "6 Te at 2.67 to 2.92 Å and 3 Cu (1 at 2.75 and 2 at 3.03 Å) [VTe₆ octahedron, angles 76 to 103°]", "Te1": "2 Cu at 2.51 and 2.62 Å and 2 V at 2.75 Å", "Te2": "3 Cu (1 at 2.61 and 2 at 2.64 Å) and 3 V (2 at 2.90 and 1 at 2.92 Å)", "Te3": "3 Cu (2 at 2.55 and 1 at 2.57 Å) and 1 V at 2.67 Å"}, "shortest_distances_of_other_pairs_Å": {"V–V": 3.98}, "lowest_mixture_of_other_formulas": [{"formula": "Cu3VTe4", "space_group": "P-43m", "share_of_atoms": 0.889, "formation_energy_eV_per_atom": -0.304, "structure_is_from": "the Materials Project"}, {"formula": "VTe", "space_group": "P6_3/mmc", "share_of_atoms": 0.111, "formation_energy_eV_per_atom": -0.635, "structure_is_from": "the Materials Project"}], "energy_above_that_mixture_meV_per_atom": 35}, "structure": {"cell": {"a": 19.845, "b": 3.979, "c": 7.095, "beta": 96.87}, "sites": [["Cu", "4i", 0.0448, 0, 0.1544], ["Cu", "4i", 0.2856, 0, 0.576], ["V", "4i", 0.3495, 0, 0.9426], ["Te", "4i", 0.0868, 0, 0.8342], ["Te", "4i", 0.2485, 0, 0.2102], ["Te", "4i", 0.4157, 0, 0.6361]], "relaxed_in": "r²SCAN", "before_relaxation": {"source": "a calculated one from the Alexandria database", "space_group": "C2/m", "cell": {"a": 19.732, "b": 3.993, "c": 7.075, "beta": 96.13}, "sites": [["Cu", "4i", 0.0452, 0, 0.1559], ["Cu", "4i", 0.2855, 0, 0.5743], ["V", "4i", 0.3515, 0, 0.9406], ["Te", "4i", 0.0892, 0, 0.8322], ["Te", "4i", 0.2472, 0, 0.2034], ["Te", "4i", 0.4169, 0, 0.6314]]}}, "notes_on_the_results": {"notes": ["Through its 4 Te, Cu1 shares edges with 1 Cu and 2 V, and corners with 4 Cu (Cu–Te–Cu 103 to 109°) and 2 V. Through its 4 Te, Cu2 shares a face with 1 V, edges with 2 Cu, and corners with 4 Cu (Cu–Te–Cu 98 to 109°) and 7 V. Through its 6 Te, V shares a face with 1 Cu, edges with 2 Cu and 4 V, and corners with 9 Cu.", "The magnetic order is undecided, since the lowest states are too close to rank with confidence.", "Its electrons could fill whole bands, but these overlap the next by at least 1.16 eV."]}, "run_times": {"relaxation_and_ground_state": ["The learned potential PET-OMat, first guess at the structure, which DFT may not use (12 atoms): 9 s on 4 vCPUs (AMD EPYC).", "r²SCAN single point, 2 runs (12 atoms): 25 s (135 k-points, light settings) and 30 s (36 k-points, spin-polarised) on 4 vCPUs (Intel Xeon).", "r²SCAN single point, 22 runs (spin-polarised): from 9 s (12 atoms, 144 k-points, light settings) to 3.0 min (48 atoms, 160 k-points) on 16 vCPUs, summing to 15 min.", "r²SCAN relaxation, 3 runs (spin-polarised): from 53 s (12 atoms, 144 k-points, 6 steps) to 4.0 min (48 atoms, 48 k-points, 5 steps) on 16 vCPUs, summing to 6.9 min.", "r²SCAN single point with band energies (12 atoms, 640 k-points, bands at 254 k-points, spin-polarised): 69 s on 16 vCPUs (AMD EPYC).", "r²SCAN single point with density of states (12 atoms, 80 k-points, 640-point k-mesh for the density of states, spin-polarised): 29 s on 16 vCPUs (AMD EPYC).", "r²SCAN+SOC single point with density of states (12 atoms, 80 k-points, 640-point k-mesh for the density of states): 1.9 min on 16 vCPUs (AMD EPYC).", "Together these used 6.8 vCPU-hours."]}}